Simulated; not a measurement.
{"material": "amorphous Al₀.₇Y₀.₃O₁.₅ on SiGe", "family": "amorphous insulators on silicon, germanium and other cubic channels", "design": {"channel": "SiGe", "host": "Al", "guest": "Y", "share": 0.3, "nitrogen": 0}, "what": "one periodic stack of amorphous Al₀.₇Y₀.₃O₁.₅ and SiGe(001), with two interfaces", "formula": "Al38Y16Ge44O97Si44", "method": "A stack is periodic, with two abrupt interfaces on SiGe(001), and has no native oxide, interlayer, hydrogen or fixed charge. The insulator has just enough extra anions to take the electrons of the faces' cut bonds. The channel is an unstrained, ordered cell of eight atoms, and not a random alloy. The insulator was melted and quenched between the faces by the learned potential PET-MAD, with every mass set to 25 u, under restraints that keep the channel whole, its back bonds free of anions, the anions apart and the film unpolarised. Then r²SCAN relaxed it for up to about eight steps at one k-point, with the channel's inner planes held, and lined up the two sides by the potentials at their atoms. The insulator's edges are medians over 6 cells of the glass alone, which PET-MAD quenched and r²SCAN relaxed. They are from PBE0 with 1/ε∞ of exact exchange, in one snapshot of PET-MAD's zero-point and 300 K vibrations. The channel's edges are HSE06's at r²SCAN's lattice, with the valence edge raised as spin–orbit coupling raises r²SCAN's. The code is our DFT code, but for the channel's lattice and spin–orbit shift and the glass's ε∞, which are VASP's.", "check_against_measurements": {"summary": "This method failed its check, against internal photoemission from one group on 12 channels and photoemission from seven groups on silicon. Between channels, a change in the insulator's conduction edge over the channel's valence edge was 0.68 eV off (root mean square), where 0.5 was allowed and predicting no change gives 0.70. A change of insulator was 0.69 eV off for electrons, against 0.64, and 0.87 for holes, against 0.92. Without silica, both were about twice as far off as predicting no change. Against internal photoemission, the conduction edges of insulators other than silica lay 0.5 eV too low on silicon, on average, and 0.5 eV too high on germanium. Barriers for holes were 0.7 eV too high on average, and Al₂O₃'s and HfO₂'s on silicon 0.9 to 2.3 eV too high. Nine of the alloy channels weren't compared, SiGe among them. The channel's gap, which the barrier for electrons subtracts, is unchecked, as are the density, the permittivity and the bonds.", "properties": {}}, "caveats": ["The potential feels no long-range field, and it sets where the ions near the interface end up, and so the interface's dipole. Melting eight pairs again in r²SCAN moved their mean barriers by up to 0.7 eV, and the standard errors leave that out.", "A stack has a gap if r²SCAN gives it over 0.3 eV at its one k-point. The others are averaged in, and the mean is unsound if they are the majority.", "By our own rule, a cell is partly crystallised if its cations' strongest Bragg peak is over half a perfect crystal's. Glassy ones have 0.15 to 0.4 of it, and some lie between.", "The hybrid's gaps of these glasses can miss those of real films by about 2 eV either way. Silica's is 9.9 eV against a measured 8.9 (Afanas'ev and Stesmans, 2000)."], "this_stack": {"electron_barrier_ev": 2.961, "hole_barrier_ev": 2.733, "r2scan_gap_at_one_k_point_ev": 0.7}, "mean_of_all_stacks": {"electron_barrier_ev": 2.114, "hole_barrier_ev": 3.586, "percent_with_a_gap": 90.0}, "partly_crystallised": false, "strongest_bragg_peak_of_the_cations": 0.14, "mean_atom_of_the_channel_faces": {"bonds_to_insulator_anions": 1.938, "bonds_to_insulator_cations": 0.0, "bonds_along_the_face": 0.0, "share_with_under_four_bonds": 0.062}, "largest_force_left_ev_angstrom": 0.607, "quench_ps": 13.8, "structure_from_learned_potential": {"lattice_angstrom": [[11.106, 0.0, 0.0], [0.0, 11.106, 0.0], [0.0, 0.0, 31.777]], "sites_fractional": [["Si", 0.0219, 0.0316, 0.4315], ["Ge", 0.241, 0.2224, 0.4326], ["Si", 0.9818, 0.4713, 0.4414], ["Ge", 0.2576, 0.7728, 0.4386], ["Si", 0.4838, 0.9674, 0.4393], ["Ge", 0.7643, 0.2676, 0.4392], ["Si", 0.5256, 0.5241, 0.4382], ["Ge", 0.7424, 0.724, 0.4312], ["Si", 0.1224, 0.3738, 0.3956], ["Ge", 0.3891, 0.1118, 0.3927], ["Si", 0.1234, 0.8826, 0.3922], ["Ge", 0.3806, 0.6293, 0.3964], ["Si", 0.6194, 0.3769, 0.3952], ["Ge", 0.8816, 0.1372, 0.3911], ["Si", 0.6226, 0.873, 0.3939], ["Ge", 0.8908, 0.6126, 0.3917], ["Si", 0.0066, 0.2564, 0.3482], ["Ge", 0.25, 0.0009, 0.3483], ["Si", 0.005, 0.7512, 0.35], ["Ge", 0.2489, 0.5031, 0.3525], ["Si", 0.5041, 0.2496, 0.3507], ["Ge", 0.7484, 0.0029, 0.3512], ["Si", 0.5022, 0.7498, 0.3498], ["Ge", 0.7473, 0.4977, 0.3497], ["Si", 0.1223, 0.125, 0.3058], ["Ge", 0.3778, 0.375, 0.3058], ["Si", 0.1223, 0.625, 0.3058], ["Ge", 0.3778, 0.875, 0.3058], ["Si", 0.6223, 0.125, 0.3058], ["Ge", 0.8778, 0.375, 0.3058], ["Si", 0.6223, 0.625, 0.3058], ["Ge", 0.8778, 0.875, 0.3058], ["Si", 0.0027, 0.0, 0.2621], ["Ge", 0.2472, 0.25, 0.2621], ["Si", 0.0027, 0.5, 0.2621], ["Ge", 0.2472, 0.75, 0.2621], ["Si", 0.5027, 0.0, 0.2621], ["Ge", 0.7472, 0.25, 0.2621], ["Si", 0.5027, 0.5, 0.2621], ["Ge", 0.7472, 0.75, 0.2621], ["Si", 0.1223, 0.375, 0.2184], ["Ge", 0.3778, 0.125, 0.2184], ["Si", 0.1223, 0.875, 0.2184], ["Ge", 0.3778, 0.625, 0.2184], ["Si", 0.6223, 0.375, 0.2184], ["Ge", 0.8778, 0.125, 0.2184], ["Si", 0.6223, 0.875, 0.2184], ["Ge", 0.8778, 0.625, 0.2184], ["Si", 0.0027, 0.25, 0.1748], ["Ge", 0.2472, 0.0, 0.1748], ["Si", 0.0027, 0.75, 0.1748], ["Ge", 0.2472, 0.5, 0.1748], ["Si", 0.5027, 0.25, 0.1748], ["Ge", 0.7472, 0.0, 0.1748], ["Si", 0.5027, 0.75, 0.1748], ["Ge", 0.7472, 0.5, 0.1748], ["Si", 0.1223, 0.125, 0.1311], ["Ge", 0.3778, 0.375, 0.1311], ["Si", 0.1223, 0.625, 0.1311], ["Ge", 0.3778, 0.875, 0.1311], ["Si", 0.6223, 0.125, 0.1311], ["Ge", 0.8778, 0.375, 0.1311], ["Si", 0.6223, 0.625, 0.1311], ["Ge", 0.8778, 0.875, 0.1311], ["Si", 0.9975, 0.0061, 0.0855], ["Ge", 0.2501, 0.2484, 0.0852], ["Si", 0.0038, 0.4991, 0.0889], ["Ge", 0.2436, 0.7513, 0.0875], ["Si", 0.5063, 0.9999, 0.0877], ["Ge", 0.7465, 0.2532, 0.086], ["Si", 0.504, 0.5026, 0.0861], ["Ge", 0.7432, 0.7569, 0.0851], ["Si", 0.1108, 0.368, 0.0439], ["Ge", 0.4006, 0.1345, 0.0431], ["Si", 0.1229, 0.8822, 0.0434], ["Ge", 0.375, 0.6262, 0.0445], ["Si", 0.635, 0.3918, 0.0409], ["Ge", 0.8654, 0.1224, 0.0403], ["Si", 0.6225, 0.8884, 0.039], ["Ge", 0.8999, 0.6458, 0.0478], ["Si", 0.9729, 0.2639, 0.9965], ["Ge", 0.2745, 0.9932, 0.0046], ["Si", 0.0325, 0.74, 0.9964], ["Ge", 0.2245, 0.5099, 0.0032], ["Si", 0.5387, 0.2505, 0.9967], ["Ge", 0.7411, 0.0199, 0.9828], ["Si", 0.4712, 0.7753, 0.0017], ["Ge", 0.7964, 0.5129, 0.0009], ["Y", 0.1815, 0.8604, 0.777], ["Al", 0.3545, 0.3745, 0.9268], ["O", 0.098, 0.9453, 0.6215], ["O", 0.3476, 0.9166, 0.8101], ["O", 0.826, 0.5746, 0.9498], ["O", 0.6817, 0.4075, 0.9238], ["O", 0.4982, 0.1594, 0.8233], ["Al", 0.9531, 0.5164, 0.7614], ["Y", 0.0568, 0.3754, 0.6764], ["O", 0.3889, 0.4871, 0.6075], ["O", 0.4636, 0.1034, 0.7044], ["O", 0.5467, 0.8582, 0.6853], ["Al", 0.3654, 0.3313, 0.5922], ["O", 0.0149, 0.1939, 0.9555], ["O", 0.3066, 0.2512, 0.4826], ["Al", 0.5881, 0.9942, 0.7125], ["Al", 0.6757, 0.745, 0.8638], ["O", 0.5567, 0.3058, 0.8751], ["O", 0.6206, 0.1048, 0.8932], ["Al", 0.1425, 0.6418, 0.6885], ["Al", 0.7164, 0.8648, 0.5775], ["Al", 0.2045, 0.5926, 0.7845], ["O", 0.4287, 0.4993, 0.9044], ["O", 0.9495, 0.598, 0.5653], ["O", 0.7088, 0.3201, 0.6837], ["Al", 0.9217, 0.7275, 0.7182], ["Al", 0.6662, 0.0714, 0.5113], ["O", 0.24, 0.9775, 0.5327], ["O", 0.7185, 0.2223, 0.802], ["O", 0.3803, 0.0238, 0.8867], ["O", 0.2339, 0.0194, 0.7332], ["Al", 0.6786, 0.2431, 0.912], ["Al", 0.386, 0.3657, 0.5103], ["Al", 0.6521, 0.2943, 0.5505], ["O", 0.1575, 0.906, 0.8825], ["O", 0.8624, 0.3912, 0.4548], ["O", 0.0046, 0.8699, 0.5374], ["O", 0.065, 0.5261, 0.8027], ["Y", 0.1151, 0.1854, 0.7558], ["O", 0.0417, 0.3363, 0.565], ["Al", 0.0539, 0.5091, 0.8591], ["O", 0.6806, 0.5191, 0.6335], ["Y", 0.1205, 0.5304, 0.5496], ["O", 0.5192, 0.3406, 0.7603], ["O", 0.1188, 0.1247, 0.455], ["Al", 0.209, 0.2537, 0.855], ["Y", 0.8923, 0.0277, 0.6724], ["O", 0.1808, 0.691, 0.7402], ["O", 0.7226, 0.2103, 0.4903], ["O", 0.8219, 0.7489, 0.48], ["O", 0.7235, 0.705, 0.5691], ["O", 0.1218, 0.1336, 0.88], ["O", 0.9228, 0.1152, 0.7376], ["Y", 0.8728, 0.6405, 0.6262], ["Al", 0.9332, 0.2456, 0.5915], ["O", 0.3538, 0.7603, 0.8889], ["O", 0.9513, 0.2052, 0.645], ["Al", 0.8709, 0.7683, 0.8164], ["Y", 0.1528, 0.1841, 0.5349], ["O", 0.5773, 0.8682, 0.858], ["O", 0.3559, 0.9404, 0.6239], ["O", 0.4876, 0.6841, 0.6329], ["Al", 0.4785, 0.8444, 0.6353], ["O", 0.6148, 0.4594, 0.8273], ["O", 0.2323, 0.7042, 0.8209], ["O", 0.3785, 0.875, 0.4523], ["O", 0.1925, 0.7428, 0.4876], ["O", 0.4019, 0.2575, 0.64], ["O", 0.8206, 0.9177, 0.7989], ["O", 0.8322, 0.7578, 0.8769], ["O", 0.567, 0.8965, 0.5908], ["Y", 0.2898, 0.0916, 0.6681], ["O", 0.0556, 0.0233, 0.7981], ["O", 0.9777, 0.1097, 0.5638], ["Al", 0.8394, 0.4235, 0.9213], ["Al", 0.1903, 0.7509, 0.8709], ["Al", 0.7681, 0.3832, 0.6381], ["O", 0.2476, 0.208, 0.8042], ["Al", 0.0294, 0.9649, 0.8516], ["O", 0.5798, 0.9926, 0.7671], ["O", 0.4525, 0.4695, 0.4772], ["O", 0.5085, 0.6988, 0.9615], ["O", 0.6874, 0.4502, 0.5382], ["Al", 0.9291, 0.9799, 0.7665], ["O", 0.8419, 0.2651, 0.9031], ["O", 0.7177, 0.0546, 0.6911], ["O", 0.2025, 0.5066, 0.666], ["O", 0.2212, 0.0524, 0.9585], ["O", 0.9099, 0.0378, 0.8766], ["O", 0.7538, 0.9453, 0.5276], ["O", 0.2699, 0.7191, 0.6596], ["Al", 0.6871, 0.5566, 0.7914], ["Y", 0.4142, 0.026, 0.5641], ["O", 0.9674, 0.7735, 0.9536], ["O", 0.3028, 0.1836, 0.5753], ["O", 0.1309, 0.6351, 0.9885], ["Y", 0.821, 0.5747, 0.5191], ["O", 0.9649, 0.8822, 0.7236], ["O", 0.845, 0.9134, 0.6075], ["O", 0.7214, 0.6937, 0.8143], ["Al", 0.9676, 0.1622, 0.9034], ["O", 0.9978, 0.5767, 0.7096], ["Al", 0.47, 0.1613, 0.8783], ["O", 0.5436, 0.0181, 0.4818], ["O", 0.3342, 0.2544, 0.8904], ["O", 0.455, 0.3039, 0.9612], ["Al", 0.1675, 0.8373, 0.5319], ["O", 0.6517, 0.1809, 0.9724], ["O", 0.9087, 0.6805, 0.7705], ["O", 0.5742, 0.5922, 0.7545], ["O", 0.8002, 0.4696, 0.7675], ["O", 0.0428, 0.724, 0.6523], ["O", 0.5974, 0.1389, 0.5538], ["O", 0.4485, 0.5041, 0.6939], ["O", 0.9093, 0.5122, 0.8826], ["O", 0.7935, 0.7163, 0.6859], ["O", 0.1866, 0.7347, 0.5739], ["Al", 0.9833, 0.9621, 0.5839], ["Y", 0.3963, 0.0764, 0.774], ["Al", 0.8818, 0.8805, 0.5027], ["Al", 0.453, 0.4884, 0.7514], ["O", 0.8878, 0.3798, 0.9791], ["Al", 0.1678, 0.7986, 0.6253], ["Y", 0.6788, 0.0345, 0.8273], ["O", 0.9095, 0.4494, 0.6377], ["O", 0.6373, 0.6122, 0.454], ["O", 0.9918, 0.3553, 0.7425], ["O", 0.2394, 0.4373, 0.9555], ["Y", 0.8019, 0.2767, 0.7443], ["Al", 0.9241, 0.6692, 0.9118], ["O", 0.3166, 0.4941, 0.7742], ["Al", 0.4546, 0.6558, 0.9124], ["Y", 0.5171, 0.2952, 0.6907], ["O", 0.7716, 0.2882, 0.5909], ["O", 0.1262, 0.3771, 0.8676], ["Y", 0.564, 0.5603, 0.5826], ["O", 0.9285, 0.9741, 0.4636], ["O", 0.3733, 0.875, 0.9872], ["O", 0.5951, 0.6313, 0.8874], ["Y", 0.6074, 0.6599, 0.691], ["O", 0.0833, 0.6459, 0.8893], ["O", 0.4914, 0.3437, 0.5527], ["O", 0.0217, 0.8187, 0.8272], ["Al", 0.3513, 0.572, 0.6529], ["Al", 0.5806, 0.4667, 0.8834], ["O", 0.0231, 0.5272, 0.4856], ["Al", 0.2295, 0.0331, 0.9054], ["O", 0.2683, 0.3997, 0.5443], ["Al", 0.5817, 0.3006, 0.8139], ["Al", 0.4189, 0.8867, 0.8588], ["O", 0.1796, 0.2321, 0.6933]]}, "structure_after_r2scan": {"lattice_angstrom": [[11.106, 0.0, 0.0], [0.0, 11.106, 0.0], [0.0, 0.0, 31.777]], "sites_fractional": [["Si", 0.0213, 0.0325, 0.4333], ["Ge", 0.2469, 0.2149, 0.4336], ["Si", 0.9833, 0.4733, 0.442], ["Ge", 0.2621, 0.784, 0.4398], ["Si", 0.4889, 0.9687, 0.4342], ["Ge", 0.7632, 0.2724, 0.4409], ["Si", 0.5239, 0.5262, 0.4372], ["Ge", 0.7412, 0.7238, 0.4314], ["Si", 0.1265, 0.371, 0.3983], ["Ge", 0.3871, 0.1105, 0.3899], ["Si", 0.1228, 0.8834, 0.3932], ["Ge", 0.3784, 0.6343, 0.3969], ["Si", 0.6187, 0.377, 0.3955], ["Ge", 0.8799, 0.1387, 0.3929], ["Si", 0.6243, 0.8677, 0.3912], ["Ge", 0.8908, 0.6132, 0.3924], ["Si", 0.0067, 0.2567, 0.3493], ["Ge", 0.2471, 0.9983, 0.3472], ["Si", 0.0048, 0.7514, 0.3501], ["Ge", 0.2485, 0.5026, 0.353], ["Si", 0.5039, 0.2502, 0.3499], ["Ge", 0.75, 0.0031, 0.3509], ["Si", 0.5004, 0.7477, 0.3485], ["Ge", 0.7479, 0.4973, 0.3498], ["Si", 0.1223, 0.125, 0.3058], ["Ge", 0.3778, 0.375, 0.3058], ["Si", 0.1223, 0.625, 0.3058], ["Ge", 0.3778, 0.875, 0.3058], ["Si", 0.6223, 0.125, 0.3058], ["Ge", 0.8778, 0.375, 0.3058], ["Si", 0.6223, 0.625, 0.3058], ["Ge", 0.8778, 0.875, 0.3058], ["Si", 0.0027, 0.0, 0.2621], ["Ge", 0.2472, 0.25, 0.2621], ["Si", 0.0027, 0.5, 0.2621], ["Ge", 0.2472, 0.75, 0.2621], ["Si", 0.5027, 0.0, 0.2621], ["Ge", 0.7472, 0.25, 0.2621], ["Si", 0.5027, 0.5, 0.2621], ["Ge", 0.7472, 0.75, 0.2621], ["Si", 0.1223, 0.375, 0.2184], ["Ge", 0.3778, 0.125, 0.2184], ["Si", 0.1223, 0.875, 0.2184], ["Ge", 0.3778, 0.625, 0.2184], ["Si", 0.6223, 0.375, 0.2184], ["Ge", 0.8778, 0.125, 0.2184], ["Si", 0.6223, 0.875, 0.2184], ["Ge", 0.8778, 0.625, 0.2184], ["Si", 0.0027, 0.25, 0.1748], ["Ge", 0.2472, 0.0, 0.1748], ["Si", 0.0027, 0.75, 0.1748], ["Ge", 0.2472, 0.5, 0.1748], ["Si", 0.5027, 0.25, 0.1748], ["Ge", 0.7472, 0.0, 0.1748], ["Si", 0.5027, 0.75, 0.1748], ["Ge", 0.7472, 0.5, 0.1748], ["Si", 0.1223, 0.125, 0.1311], ["Ge", 0.3778, 0.375, 0.1311], ["Si", 0.1223, 0.625, 0.1311], ["Ge", 0.3778, 0.875, 0.1311], ["Si", 0.6223, 0.125, 0.1311], ["Ge", 0.8778, 0.375, 0.1311], ["Si", 0.6223, 0.625, 0.1311], ["Ge", 0.8778, 0.875, 0.1311], ["Si", 0.0016, 0.9999, 0.0867], ["Ge", 0.2444, 0.2497, 0.0864], ["Si", 0.0008, 0.499, 0.0891], ["Ge", 0.2414, 0.7511, 0.0875], ["Si", 0.5, 0.0031, 0.0876], ["Ge", 0.7411, 0.2572, 0.0868], ["Si", 0.5033, 0.5011, 0.0864], ["Ge", 0.7469, 0.7496, 0.0868], ["Si", 0.1048, 0.3663, 0.0441], ["Ge", 0.3814, 0.131, 0.0431], ["Si", 0.1163, 0.874, 0.0418], ["Ge", 0.3692, 0.6198, 0.0453], ["Si", 0.6243, 0.3848, 0.0389], ["Ge", 0.8786, 0.1309, 0.0447], ["Si", 0.6072, 0.8622, 0.0434], ["Ge", 0.8921, 0.6346, 0.0458], ["Si", 0.9695, 0.2645, 0.9953], ["Ge", 0.2639, 0.9854, 0.0034], ["Si", 0.0249, 0.7283, 0.9961], ["Ge", 0.2195, 0.5048, 0.0047], ["Si", 0.5211, 0.2371, 0.999], ["Ge", 0.713, 0.0259, 0.0137], ["Si", 0.4581, 0.7638, 0.0006], ["Ge", 0.7852, 0.5022, 0.9995], ["Y", 0.1623, 0.8404, 0.779], ["Al", 0.349, 0.3606, 0.9268], ["O", 0.0875, 0.9382, 0.6254], ["O", 0.3312, 0.9039, 0.8103], ["O", 0.8083, 0.5604, 0.9478], ["O", 0.6812, 0.3952, 0.9074], ["O", 0.478, 0.1438, 0.8209], ["Al", 0.945, 0.5137, 0.7615], ["Y", 0.0387, 0.3626, 0.6758], ["O", 0.35, 0.4806, 0.5992], ["O", 0.4206, 0.0674, 0.7027], ["O", 0.5309, 0.8341, 0.6825], ["Al", 0.3806, 0.3244, 0.594], ["O", 0.005, 0.1844, 0.9563], ["O", 0.335, 0.2248, 0.4802], ["Al", 0.5515, 0.969, 0.71], ["Al", 0.6632, 0.7345, 0.8615], ["O", 0.5303, 0.3012, 0.8678], ["O", 0.6171, 0.1063, 0.8891], ["Al", 0.1282, 0.6261, 0.6889], ["Al", 0.7066, 0.8641, 0.5775], ["Al", 0.2026, 0.5757, 0.7839], ["O", 0.4173, 0.4887, 0.9042], ["O", 0.9423, 0.5897, 0.5644], ["O", 0.714, 0.3154, 0.6871], ["Al", 0.9092, 0.7199, 0.7117], ["Al", 0.6638, 0.0728, 0.5098], ["O", 0.2329, 0.9836, 0.5387], ["O", 0.7019, 0.2232, 0.8128], ["O", 0.3742, 0.0128, 0.8865], ["O", 0.1999, 0.997, 0.7359], ["Al", 0.6888, 0.2461, 0.8833], ["Al", 0.3754, 0.3622, 0.5049], ["Al", 0.6451, 0.2923, 0.5473], ["O", 0.1499, 0.9002, 0.8789], ["O", 0.8617, 0.3955, 0.4566], ["O", 0.9968, 0.8709, 0.5408], ["O", 0.0578, 0.5185, 0.8022], ["Y", 0.0905, 0.1747, 0.7568], ["O", 0.0378, 0.3342, 0.5713], ["Al", 0.0552, 0.5078, 0.8589], ["O", 0.6616, 0.5077, 0.6295], ["Y", 0.1189, 0.519, 0.554], ["O", 0.5103, 0.3171, 0.7543], ["O", 0.1201, 0.1245, 0.4565], ["Al", 0.2016, 0.2506, 0.8548], ["Y", 0.8477, 0.031, 0.673], ["O", 0.1728, 0.6751, 0.7402], ["O", 0.724, 0.2176, 0.4933], ["O", 0.8175, 0.7515, 0.4809], ["O", 0.714, 0.7033, 0.5706], ["O", 0.1138, 0.1343, 0.8801], ["O", 0.887, 0.1086, 0.7397], ["Y", 0.8526, 0.6266, 0.6228], ["Al", 0.9218, 0.2417, 0.5926], ["O", 0.3435, 0.7522, 0.8895], ["O", 0.9324, 0.1906, 0.6454], ["Al", 0.8569, 0.7549, 0.8135], ["Y", 0.1474, 0.1937, 0.536], ["O", 0.5645, 0.8586, 0.8566], ["O", 0.3462, 0.9356, 0.6252], ["O", 0.4642, 0.6728, 0.6258], ["Al", 0.464, 0.8325, 0.6318], ["O", 0.5852, 0.4546, 0.8209], ["O", 0.2242, 0.686, 0.8219], ["O", 0.3838, 0.8847, 0.4538], ["O", 0.1956, 0.758, 0.4887], ["O", 0.4718, 0.2572, 0.6301], ["O", 0.8047, 0.9068, 0.7998], ["O", 0.8184, 0.7421, 0.875], ["O", 0.5569, 0.8954, 0.5909], ["Y", 0.2361, 0.0466, 0.6714], ["O", 0.0319, 0.0097, 0.7981], ["O", 0.9732, 0.1103, 0.5645], ["Al", 0.8337, 0.4143, 0.9177], ["Al", 0.1844, 0.7427, 0.8712], ["Al", 0.7498, 0.374, 0.6375], ["O", 0.2286, 0.1984, 0.8036], ["Al", 0.0112, 0.9462, 0.851], ["O", 0.5582, 0.9809, 0.7642], ["O", 0.4488, 0.4719, 0.4757], ["O", 0.4986, 0.6889, 0.9605], ["O", 0.6823, 0.4488, 0.5368], ["Al", 0.9074, 0.9694, 0.7651], ["O", 0.8503, 0.2597, 0.8957], ["O", 0.6622, 0.0612, 0.687], ["O", 0.1817, 0.4949, 0.6618], ["O", 0.2102, 0.0389, 0.9564], ["O", 0.9068, 0.0186, 0.882], ["O", 0.7477, 0.9463, 0.5289], ["O", 0.2486, 0.7082, 0.6587], ["Al", 0.6679, 0.5502, 0.7878], ["Y", 0.405, 0.0383, 0.5702], ["O", 0.9537, 0.7582, 0.954], ["O", 0.289, 0.1986, 0.5817], ["O", 0.1306, 0.6308, 0.9873], ["Y", 0.8207, 0.5693, 0.5159], ["O", 0.9298, 0.8813, 0.7192], ["O", 0.8316, 0.9195, 0.6092], ["O", 0.7054, 0.6855, 0.8112], ["Al", 0.9643, 0.1489, 0.9037], ["O", 0.9882, 0.5586, 0.7092], ["Al", 0.4606, 0.1521, 0.8777], ["O", 0.569, 0.0253, 0.4706], ["O", 0.3238, 0.2385, 0.8915], ["O", 0.4596, 0.2862, 0.9576], ["Al", 0.1611, 0.8419, 0.5344], ["O", 0.6236, 0.134, 0.9875], ["O", 0.9017, 0.679, 0.7661], ["O", 0.5648, 0.5691, 0.7473], ["O", 0.7947, 0.4674, 0.7727], ["O", 0.0193, 0.7175, 0.6568], ["O", 0.5823, 0.1387, 0.5498], ["O", 0.4256, 0.5011, 0.6878], ["O", 0.9109, 0.5057, 0.8823], ["O", 0.7763, 0.6953, 0.6831], ["O", 0.1712, 0.7314, 0.575], ["Al", 0.9741, 0.9655, 0.5865], ["Y", 0.3687, 0.0634, 0.773], ["Al", 0.8774, 0.8823, 0.5044], ["Al", 0.4412, 0.4663, 0.7426], ["O", 0.874, 0.3682, 0.9771], ["Al", 0.1426, 0.7853, 0.6263], ["Y", 0.6538, 0.0181, 0.8232], ["O", 0.8924, 0.438, 0.6367], ["O", 0.6365, 0.6121, 0.4543], ["O", 0.9775, 0.3442, 0.7444], ["O", 0.2415, 0.4205, 0.9597], ["Y", 0.7879, 0.2821, 0.7509], ["Al", 0.9146, 0.6597, 0.9103], ["O", 0.3139, 0.4767, 0.7721], ["Al", 0.4437, 0.6449, 0.9116], ["Y", 0.5368, 0.2283, 0.6886], ["O", 0.7591, 0.2798, 0.5901], ["O", 0.1422, 0.3857, 0.8684], ["Y", 0.5508, 0.5545, 0.5767], ["O", 0.9298, 0.9774, 0.4666], ["O", 0.3691, 0.871, 0.9873], ["O", 0.5793, 0.6223, 0.8841], ["Y", 0.589, 0.6368, 0.6842], ["O", 0.0774, 0.6424, 0.8909], ["O", 0.479, 0.3498, 0.5485], ["O", 0.0067, 0.8011, 0.8273], ["Al", 0.3297, 0.5634, 0.6475], ["Al", 0.5613, 0.4605, 0.877], ["O", 0.0191, 0.5331, 0.4861], ["Al", 0.221, 0.0284, 0.9029], ["O", 0.2311, 0.389, 0.5225], ["Al", 0.551, 0.2923, 0.81], ["Al", 0.4062, 0.8762, 0.8583], ["O", 0.1596, 0.2121, 0.6937]]}, "definitions": "The barrier for holes is the channel's valence edge less the insulator's, and that for electrons is the insulator's conduction edge less the channel's. By our own rule, the glass's valence edge passes over one filled level for every 20 anions, which in oxides usually puts it 0.2 to 0.7 eV under the highest, and with nitrogen can put it further. Its conduction edge passes over up to as many empty levels that are spread over fewer than ten atoms.", "run_times": ["r²SCAN and HSE06 on the channel's crystal in our DFT code (8 atoms): 40 s on 16 vCPUs (AMD EPYC).", "melt, quench and vibrations of the glass with PET-MAD, 6 runs (115 atoms): 1,015 to 2,264 s each on 4 vCPUs (AMD EPYC, Intel Xeon).", "r²SCAN relaxation of the glass in our DFT code, 6 runs (115 atoms): 102 to 998 s each on 16 vCPUs (AMD EPYC, Intel Xeon).", "levels of the glass in our DFT code, once with HSE06 and twice with dielectric-dependent PBE0, 6 runs (115 atoms): 194 to 282 s each on 16 vCPUs (AMD EPYC, Intel Xeon).", "melt and quench of the insulator on the channel with PET-MAD, 10 runs (239 atoms): 1,036 to 1,343 s each on 16 vCPUs (AMD EPYC).", "r²SCAN relaxation of the stack in our DFT code, 10 runs (239 atoms): 140 to 410 s each on 16 vCPUs (AMD EPYC, Intel Xeon)."]}